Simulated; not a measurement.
{"formula": "Mg2HfRh4Sn", "space_group": "P4/mmm", "property": "orbital make-up of the electronic states", "method": {"name": "r²SCAN, with Löwdin's projections of the states", "program": "our DFT code", "known_error": "In our tests on 61 crystals, our DFT code and VASP agreed within 0.05 eV on a centre and 1 point on a share nine times in ten, but another choice of orbitals often changes a share by 10 to 60% of itself, and typically moves a centre by 0.1 eV, or by 0.3 for an early metal's d and 0.7 for a metal's p."}, "notes": ["Our DFT code projects the states on free atoms' orbitals, made orthogonal by Löwdin's method, and our own script averages over energy, so counts and shares are approximate.", "A shell's centre is the mean energy of the middle 80% of its filled states, over all its element's atoms, and its marks are the means around their 10% and 90% points. Its count includes its share of the bonds, so a formally empty shell has one too.", "Energies are from the Fermi level, and states are counted down to −12 eV, or −17 for Hf 5d, Sn 5s and Sn 5p. A shell may have gaps between its marks, so its centre is a mean and needn't be a level. Weight in a distant band can pull a mark far out, and the centre too.", "Densities of states are of both spins, and are converged to about 5%, except beside narrow peaks and in dips. Those at the Fermi level are averaged over about 0.1 eV, so beside a steep edge they take in its tail.", "The rest of the states lies in shells that aren't named, such as most elements' outer s, or in no orbital, as between the atoms. Most metals' empty p shells aren't projected on, so their neighbours' counts and shares take in part of that weight.", "These states are calculated without spin–orbit coupling, which would split Hf 5d and Sn 5p."], "values": {"filled_shells": {"Hf 5d": {"electrons_per_atom": 2.9, "centre_eV": -3.38, "lower_mark_eV": -5.0, "upper_mark_eV": -1.2}, "Rh 4d": {"electrons_per_atom": 8.6, "centre_eV": -2.95, "lower_mark_eV": -4.6, "upper_mark_eV": -1.6}, "Sn 5s": {"electrons_per_atom": 1.3, "centre_eV": -8.92, "lower_mark_eV": -9.9, "upper_mark_eV": -4.6}, "Sn 5p": {"electrons_per_atom": 3.0, "centre_eV": -4.26, "lower_mark_eV": -6.2, "upper_mark_eV": -1.3}}, "states_at_the_fermi_level_per_eV_per_atom": 0.26, "mean_states_per_eV_per_atom_in_ranges_from_the_fermi_level": {"−1.5 to 0 eV": 0.3, "−0.3 to 0 eV": 0.2, "0 to 0.3 eV": 0.32, "0 to 1.5 eV": 0.46}, "shares_at_the_fermi_level_percent": {"Rh 4d": 57, "Sn 5p": 14, "Hf 5d": 11, "Sn 5s": 1, "the rest": 17}, "states_at_the_fermi_level_per_eV_per_atom_of_its_element": {"Hf 5d": 0.23, "Rh 4d": 0.3, "Sn 5s": 0.023, "Sn 5p": 0.29}}, "structure": {"cell": {"a": 4.416, "c": 6.423}, "sites": [["Mg", "1a", 0, 0, 0], ["Mg", "1d", 0.5, 0.5, 0.5], ["Hf", "1b", 0, 0, 0.5], ["Rh", "4i", 0, 0.5, 0.2494], ["Sn", "1c", 0.5, 0.5, 0]], "relaxed_in": "r²SCAN", "starting_structure": "a calculated one from the Open Quantum Materials Database"}, "ground_state": {"method": "r²SCAN", "program": "our DFT code", "energy_above_hull_meV_per_atom": 0, "magnetic_order": "none"}, "notes_on_the_results": {"notes": ["Within 1.5 eV of the Fermi level the density of states, per eV and atom and averaged over about 0.1 eV, is highest (0.73) at the lower end of that range. Within 1.5 eV of the Fermi level it is lowest (0.17) at −0.40 eV."]}, "run_times": {"this_property": ["Our DFT code, r²SCAN single point with density of states (8 atoms, 384 k-points, 2,250-point k-mesh for the density of states): 45 s on 4 vCPUs (AMD EPYC)."]}}